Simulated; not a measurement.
{"formula": "ScMgNi4", "space_group": "F-43m", "property": "electric field gradients and quadrupole couplings", "method": {"name": "r²SCAN", "program": "our DFT code", "known_error": "In our tests on 74 crystals, 83 quadrupole couplings of various elements lay typically 10% from the measured ones, and within 25% four times in five, though small ones can be far off."}, "notes": ["The gradients are for atoms at rest. Vzz is the tensor's principal value of largest size. A coupling is the size of eQVzz/h, for the isotope's tabulated quadrupole moment Q (Stone, IAEA, INDC(NDS)-0833, 2021).", "The gradient at Ni is less sure than the known error says. In our repeats of gradients over 0.3 × 10²¹ V/m² that passed our other checks, our DFT code's and VASP's sizes differed by over a quarter at 17 of 48 sites of Ni and 12 of 44 of Ir, against 4% of all others."], "structure": {"cell": {"a": 6.789}, "sites": [["Sc", "4a", 0, 0, 0], ["Mg", "4c", 0.25, 0.25, 0.25], ["Ni", "16e", 0.6243, 0.6243, 0.6243]], "relaxed_in": "r²SCAN", "starting_structure": "a calculated one from the Alexandria database"}, "values": {"sites": {"Sc": {"Vzz_1e21_V_per_m2": 0.0}, "Mg": {"Vzz_1e21_V_per_m2": 0.0}, "Ni": {"Vzz_1e21_V_per_m2": -2.51, "asymmetry": 0.0, "Vzz_axis": "along ⟨111⟩", "isotope": "61Ni", "quadrupole_coupling_size_MHz": 9.82, "highest_NQR_line_MHz": 4.91}}}, "ground_state": {"method": "r²SCAN", "program": "our DFT code", "energy_above_hull_meV_per_atom": 0, "magnetic_order": "none"}, "notes_on_the_results": {"notes": ["Among the atoms of Ni, Vzz lies along 4 different directions.", "By Löwdin's projections, Ni's d orbitals hold 8.91 electrons, and dxy + dx²−y² − (dxz + dyz)/2 − dz² is +0.11, with z along the axis of Vzz. These counts move charge from anions to cations, so they compare only between sites with like neighbours, and to about 0.03 electron. A positive imbalance makes Vzz more positive, but uneven p orbitals, which aren't counted, often outweigh it."]}, "run_times": {"this_property": ["Our DFT code, r²SCAN single point with electric field gradients, 2 runs (6 atoms): 17 s (13×13×13 k-mesh) and 27 s (17×17×17 k-mesh) on 4 vCPUs (AMD EPYC).", "Our DFT code, r²SCAN single point (6 atoms, 10×10×10 k-mesh): 14 s on 4 vCPUs (AMD EPYC).", "Together these used 3.9 vCPU-minutes."]}}